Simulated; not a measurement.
{"material": "Pm-3m PaIr₃(110) on Pm-3m FeCo(110)", "family": "joints between two conductors", "design": {"substrate": "FeCo", "film": "PaIr3", "fit": 1}, "method": "One abrupt interface between two stoichiometric slabs in vacuum, at 0 K, with the film strained to the substrate. Indices are on the axes of each space group's standard setting. Each crystal was relaxed beforehand in r²SCAN+rVV10 in VASP. The learned potential PET-MAD ranked its faces and endings, and with D3 chose the arrangement, and but for magnetic metals and some other magnets set the film's thinning and inner displacements and each slab's far face, which DFT holds as they are. r²SCAN+rVV10 in our DFT code (PAW, 480 eV, dipole correction) relaxed up to 6 Å on each side of the interface, and the same atoms of each slab alone, for up to three pairs of endings. The values are those of the pair with the highest work of separation less the cost of its two cuts, which is the potential's less what the bare slabs gain in DFT.", "check_against_measurements": {"summary": "The works were compared with published values for 30 pairs. The 6 pairs of solid elements, whose values rest on estimated surface energies, were 0.27 J/m² off (root mean square), but the 24 of a metal on a carbide, nitride or boride, mostly measured as liquid drops and then raised by 28% (the median by which the solid metals' calculated surface energies exceed their liquids' measured surface tensions), were 1.3 J/m² too high on average, and their differences hardly beat predicting none (1.15 against 1.26 J/m²). The work functions of 41 faces, nearly all of elements, were 0.31 eV off, and 0.11 eV too low on average. Works between other compounds, and the distance, are unchecked. About a fifth of the library was added after this comparison: most of its magnets, ordered alloys and semimetals, every crystal of over 24 atoms, and those with Pr, Nd or a noble gas.", "properties": {"work of separation": {"bar": "missed, with an error in a change of 1.18 J/m², against a bar of 0.45 and 1.44 for predicting no change", "least_change_taken_as_resolved": "1.45 J/m²"}, "contact potential": {"bar": "missed, with an error in a change of 0.41 eV, against a bar of 0.30 and 0.82 for predicting no change", "least_change_taken_as_resolved": "0.45 eV"}}}, "warnings": ["Nothing tests how far the two crystals would react in time, or whether this interface could be grown. Other faces, endings or oxygen contents can give very different values."], "substrate": {"formula": "FeCo", "space_group": "Pm-3m", "lattice_lengths_A": [2.828, 2.828, 2.828], "face": "(110)", "cells_in_the_ending": 1, "outer_planes_before_relaxing": "FeCo, FeCo at 2.0 Å", "on_the_relaxed_bare_face": "each element's outermost atom lies at a depth of 0.0 Å for Fe and 0.1 Å for Co", "bare_work_function_eV": 5.02}, "film": {"formula": "PaIr3", "space_group": "Pm-3m", "lattice_lengths_A": [4.049, 4.049, 4.049], "face": "(110)", "cells_in_the_ending": 1, "outer_planes_before_relaxing": "Ir₂, PaIr at 1.4 Å, Ir₂ at 2.9 Å", "on_the_relaxed_bare_face": "each element's outermost atom lies at a depth of 0.0 Å for Ir and 1.1 Å for Pa", "note": "The lattice lengths are the unstrained crystal's, and the bare levels the strained film's.", "bare_work_function_eV": 4.53}, "fit": "1 cell of PaIr₃(110) on 2 of FeCo(110), with [001] along [1-10], in 22.6 Å² and 44 atoms; the film is strained by −1.2% and −1.2% in the plane and +1.4% along its normal", "values": {"work_of_separation_J_per_m2": 5.23, "shortest_distance_across_A": 2.48, "contact_potential_eV": -0.49}, "standard_errors": {}, "definitions": {"work_of_separation_J_per_m2": "The energy to part the interface into two relaxed slabs, with the film still strained.", "shortest_distance_across_A": "The shortest distance between an atom of the substrate and one of the film.", "contact_potential_eV": "The film's work function less the substrate's, on the bare faces that join."}, "search": ["the learned potential PET-MAD, with D3's dispersion, relaxed 30 placings of 3 pairs of endings, and has a work of separation of 5.85 J/m² for this one", "FeCo ends, before relaxing and in one cell of its face, in FeCo, FeCo at 2.0 Å", "PaIr₃ ends, before relaxing and in one cell of its face, in Ir₂, PaIr at 1.4 Å, Ir₂ at 2.9 Å", "the potential has no spin, and was given Cr in place of Fe and Ni in place of Co", "in the search, ferromagnetic FeCo kept its bulk's structure throughout"], "other_endings": ["in the same DFT with PaIr₃ ending in Ir, PaIr at 1.4 Å, Ir₂ at 2.9 Å (the cut goes through a plane of Ir₂, and leaves it partly filled, with Ir), which ranks 1.22 J/m² behind: contact potential −0.95 eV and work of separation 4.00 J/m², with a bare work function of 4.07 eV for PaIr₃ and Ir–Fe nearest across (its joined cell's furthest atom, of Ir, moved 0.54 Å)"], "bonding": "shortest distance across 2.48 Å (Ir–Fe, the film's atom first); contacts within 1.17 times their covalent radii and 0.7 Å of both atoms' shortest: Ir–Fe 17.7 per nm² at 2.48–2.49 Å, Ir–Co 17.7 per nm² at 2.82 Å, Pa–Co 8.8 per nm² at 3.46 Å", "structure": {"cell_A": [[0.0, 3.999, 0.0], [-5.656, 0.0, 0.0], [0.0, 0.0, 38.4]], "symbols": "Fe Co Fe Co Fe Co Fe Co Fe Co Fe Co Fe Co Fe Co Fe Co Fe Co Fe Co Fe Co Pa Ir Ir Ir Pa Ir Ir Ir Pa Ir Ir Ir Pa Ir Ir Ir Pa Ir Ir Ir", "substrate_atoms": 24, "positions_from_the_learned_potential_A": [[-2.83, 2.0, 6.71], [-1.41, 0.0, 6.71], [-2.83, 0.0, 8.71], [-1.41, 2.0, 8.71], [-2.83, 2.0, 10.71], [-1.41, 0.0, 10.71], [-2.83, 0.0, 12.71], [-1.41, 2.0, 12.71], [-2.83, 2.0, 14.71], [-1.41, 0.0, 14.71], [-2.83, 0.0, 16.71], [-1.41, 2.0, 16.71], [0.0, 2.0, 6.71], [-4.24, 0.0, 6.71], [0.0, 0.0, 8.71], [-4.24, 2.0, 8.71], [0.0, 2.0, 10.71], [-4.24, 0.0, 10.71], [0.0, 0.0, 12.71], [-4.24, 2.0, 12.71], [0.0, 2.0, 14.71], [-4.24, 0.0, 14.71], [0.0, 0.0, 16.71], [-4.24, 2.0, 16.71], [-0.0, 2.01, 31.69], [-2.84, 2.02, 31.61], [-4.28, 0.01, 30.37], [-1.37, 0.01, 30.37], [-2.82, 2.01, 28.83], [-5.65, 2.01, 28.83], [-1.41, 0.02, 27.35], [-4.24, 0.02, 27.35], [-5.65, 2.02, 25.89], [-2.82, 2.02, 25.89], [-4.24, 0.02, 24.43], [-1.41, 0.02, 24.44], [-2.83, 2.01, 22.94], [-5.65, 2.02, 22.96], [-1.39, 0.02, 21.52], [-4.26, 0.01, 21.52], [-5.66, 2.01, 20.0], [-2.83, 2.01, 20.04], [-4.16, 0.01, 18.66], [-1.49, 0.02, 18.67]], "relaxed_positions_A": [[-2.83, 2.0, 6.71], [-1.41, 0.0, 6.71], [-2.83, 0.0, 8.71], [-1.41, 2.0, 8.71], [-2.83, 2.0, 10.71], [-1.41, 0.0, 10.71], [-2.83, 0.0, 12.7], [-1.41, 2.0, 12.7], [-2.83, 2.0, 14.73], [-1.4, 0.0, 14.67], [-2.83, 0.0, 16.58], [-1.41, 2.0, 16.7], [0.0, 2.0, 6.71], [-4.24, 0.0, 6.71], [0.0, 0.0, 8.71], [-4.24, 2.0, 8.71], [0.0, 2.0, 10.71], [-4.24, 0.0, 10.71], [0.0, 0.0, 12.69], [-4.24, 2.0, 12.7], [0.0, 2.0, 14.74], [-4.25, 0.0, 14.67], [-0.0, 0.0, 16.71], [-4.25, 2.0, 16.7], [-0.01, 2.0, 31.59], [-2.84, 2.0, 31.51], [-4.29, -0.0, 30.27], [-1.37, -0.0, 30.27], [-2.83, 2.0, 28.73], [-5.66, 2.0, 28.73], [-1.41, 0.0, 27.24], [-4.24, 0.0, 27.25], [-5.65, 2.0, 25.79], [-2.83, 2.0, 25.79], [-4.24, 0.0, 24.33], [-1.41, 0.0, 24.34], [-2.83, 2.0, 22.88], [-5.66, 2.0, 22.88], [-1.39, 0.0, 21.46], [-4.27, 0.0, 21.46], [-5.66, 2.0, 19.86], [-2.83, 2.0, 20.09], [-4.15, 0.0, 18.68], [-1.51, 0.0, 18.68]], "largest_force_eV_per_A": 0.019}, "run_times": ["structure search with the learned potential PET-MAD and D3 (44 atoms): 137 s on 16 vCPUs (AMD EPYC).", "r²SCAN+rVV10 relaxation of a slab in our DFT code, 4 runs (20 to 44 atoms): 87 to 1,784 s each on 16 vCPUs (AMD EPYC).", "r²SCAN+rVV10 single point of a slab in our DFT code, 4 runs (20 to 44 atoms): 68 to 1,193 s each on 16 vCPUs (AMD EPYC, Intel Xeon).", "r²SCAN+rVV10 relaxation of a slab in our DFT code (24 atoms): 61 s on 16 vCPUs (AMD EPYC).", "r²SCAN+rVV10 single point of a slab in our DFT code (24 atoms): 19 s on 16 vCPUs (AMD EPYC)."]}